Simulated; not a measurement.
{"formula": "C4H8Br2CdN8", "space_group": "P2_1/c", "property": "electronic permittivity and Born charges", "method": {"name": "HSE06 perturbation theory, with the ions held, on the structure from r²SCAN+rVV10", "program": "dft", "known_error": "In our tests of HSE06 on 19 crystals without moments, the electronic permittivity was typically 2% from the measured one, and at worst 35% too low, but no tested crystal was molecular or hydrogen-bonded."}, "notes": ["The indices and the reflectance, at normal incidence, hold well below the gap and above the vibrations, and the polarisability is by Clausius and Mossotti's relation. A single permittivity is a mean over directions, and the single index and the reflectance follow from the mean electronic permittivity. The principal indices are listed lowest first, and the birefringence is their spread.", "Tensors have x along a and y in the plane of a and b, and a Born tensor is that of the atom at its site's listed position, with a row for each direction of the field. An element's sites are numbered in the structure's order.", "The structure's stability wasn't tested in HSE06.", "The remaining notes are on the crystal's structure and ground state.", "The gap in r²SCAN+rVV10 is typically 20 to 30% too narrow, by our tests."], "structure": {"cell": {"a": 3.895, "b": 8.33, "c": 17.27, "beta": 101.29}, "sites": [["Cd", "2a", 0, 0, 0], ["C", "4e", -0.0059, 0.0131, 0.8103], ["C", "4e", 0.2049, 0.011, 0.6943], ["N", "4e", 0.0525, 0.5602, 0.2489], ["N", "4e", 0.0866, 0.5646, 0.6324], ["N", "4e", 0.2523, 0.5784, 0.1337], ["N", "4e", 0.3114, 0.1631, 0.7001], ["H", "4e", 0.1905, 0.697, 0.1318], ["H", "4e", 0.2178, 0.2379, 0.7376], ["H", "4e", 0.3591, 0.5318, 0.0899], ["H", "4e", 0.3971, 0.2142, 0.6539], ["Br", "4e", 0.4768, 0.7339, 0.4746]], "relaxed_in": "r²SCAN+rVV10", "starting_structure": "a calculated one from the Materials Project"}, "values": {"electronic_permittivity": 2.99, "refractive_index": 1.73, "principal_refractive_indices": [1.586, 1.705, 1.886], "birefringence": 0.301, "reflectance_below_the_gap": 0.072, "electronic_polarisability_Å3_per_formula_unit": 26.2, "electronic_permittivity_tensor": [[2.81, 0, -0.47], [0, 2.91, 0], [-0.47, 0, 3.26]], "born_charges_e": [{"site": "Cd", "mean": 2.61, "tensor": [[2.79, 0.01, -0.48], [0, 2.23, 0.17], [-0.12, -0.05, 2.81]]}, {"site": "C1", "mean": 1.28, "tensor": [[0.8, -0.67, -0.93], [-0.43, 0.55, 0.79], [-1.11, 1.36, 2.5]]}, {"site": "C2", "mean": 2.13, "tensor": [[1.41, 0.6, -0.99], [0.37, 2.41, 0.43], [-1.43, -0.27, 2.57]]}, {"site": "N1", "mean": -1.69, "tensor": [[-1.24, -0.1, 1.18], [0.11, -1.09, 0.2], [1.41, 0.48, -2.72]]}, {"site": "N2", "mean": -1.43, "tensor": [[-0.97, -0.25, 0.56], [-0.23, -1.02, 0.27], [0.66, 0.28, -2.29]]}, {"site": "N3", "mean": -1.22, "tensor": [[-0.77, -0.12, 0.3], [-0.19, -1.34, 0.67], [0.37, 0.44, -1.54]]}, {"site": "N4", "mean": -1.19, "tensor": [[-0.94, -0.4, 0.07], [-0.38, -1.78, -0.15], [0.29, 0.4, -0.86]]}, {"site": "H1", "mean": 0.56, "tensor": [[0.36, -0.12, 0.05], [-0.13, 0.97, -0.09], [0.08, -0.05, 0.34]]}, {"site": "H2", "mean": 0.46, "tensor": [[0.43, -0.2, 0.08], [-0.27, 0.72, 0.3], [0.06, 0.05, 0.23]]}, {"site": "H3", "mean": 0.46, "tensor": [[0.38, -0.01, -0.12], [0.02, 0.45, -0.03], [-0.1, 0.1, 0.54]]}, {"site": "H4", "mean": 0.51, "tensor": [[0.5, 0.07, -0.22], [0.19, 0.26, -0.29], [-0.25, -0.18, 0.77]]}, {"site": "Br", "mean": -1.18, "tensor": [[-1.35, -0.05, 0.23], [-0.05, -1.26, 0.22], [0.08, 0.18, -0.95]]}]}, "ground_state": {"method": "r²SCAN+rVV10", "program": "dft", "energy_above_hull_meV_per_atom": 95, "magnetic_order": "none"}, "run_times": {"this_property": ["HSE06 single point (46 atoms, 6 k-points): 37 s on 16 vCPUs (Intel Xeon).", "HSE06 DFPT permittivity and Born charges with their ground state (46 atoms, 6 k-points, further k-points of its own for the field's response): 5.8 min on 16 vCPUs (Intel Xeon).", "Together these used 1.7 vCPU-hours."]}}